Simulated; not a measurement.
{"formula": "YScO2Se", "space_group": "P2_1/m", "property": "Seebeck coefficient against doping and temperature", "of": {"carriers": "holes"}, "method": {"name": "Boltzmann equation at a constant relaxation time, on HSE06's bands with spin–orbit coupling, as our own script fitted them to its levels and r²SCAN's", "program": "The DFT code and BoltzTraP2 26.3.1", "known_error": "In our only tests with gaps over 1 eV in r²SCAN, on three oxides and TiCoSb, whose gaps reach 2.2 eV, it fell short of all 14 measured coefficients, typically by a third."}, "notes": ["BoltzTraP2 interpolated the bands from 493 k-points that symmetry leaves distinct, and misses further points near the edges by about 2 meV.", "Each mass is that of one parabolic band with as many holes and the same conductivity or Seebeck coefficient.", "While one sign of carrier conducts, the coefficient depends on how the relaxation time changes with energy, and not on its length. The second set of values has scattering in proportion to the density of states, which in doped crystals missed measurements by more, nearly always falling short, and sometimes had the wrong sign.", "The highest power factor is sought among the dopings of 10¹⁷ to 10²¹ per cm³ that give the coefficient the carriers' own sign, and leave the Fermi level within 0.5 eV of the gap.", "Doping only moves the Fermi level in the static crystal's bands, which is crude at 10²¹ per cm³. Phonon drag and polarons are left out, and whether the crystal can be so doped or so heated isn't calculated.", "The remaining notes are on the crystal's structure and ground state.", "The gap in r²SCAN is typically 20 to 30% too narrow, by our tests."], "caution": "Some of these results are doubtful; see the notes after them.", "structure": {"cell": {"a": 6.378, "b": 3.935, "c": 7.322, "beta": 110.66}, "sites": [["Y", "2e", 0.1879, 0.25, 0.4343], ["Sc", "2e", 0.1562, 0.25, 0.9269], ["O", "2e", 0.9691, 0.25, 0.1038], ["O", "2e", 0.9861, 0.25, 0.6333], ["Se", "2e", 0.5328, 0.25, 0.2551]], "relaxed_in": "r²SCAN", "starting_structure": "a calculated one from the Alexandria database"}, "values": {"net_doping_per_cm3": [1e+18, 1e+19, 1e+20, 1e+21], "seebeck_coefficient_microvolt_per_K": {"300 K": [543, 346, 164, 41], "600 K": [633, 435, 242, 75], "900 K": [680, 482, 286, 105]}, "seebeck_coefficient_with_scattering_by_density_of_states_microvolt_per_K": {"300 K": [483, 288, 116, 38], "600 K": [580, 383, 195, 61], "900 K": [636, 438, 244, 79]}, "seebeck_coefficient_by_axis_microvolt_per_K": {"best conducting": {"300 K": [544, 347, 165, 44], "600 K": [636, 439, 246, 79], "900 K": [684, 486, 290, 108]}, "second": {"300 K": [538, 342, 158, 18], "600 K": [615, 417, 222, 42], "900 K": [654, 456, 259, 77]}, "third": {"300 K": [539, 342, 157, 9], "600 K": [609, 411, 215, 32], "900 K": [648, 449, 252, 75]}}, "conductivity_over_relaxation_time_1e18_per_ohm_m_s": {"300 K": [0.04, 0.4, 3.8, 30], "600 K": [0.036, 0.36, 3.5, 29], "900 K": [0.032, 0.32, 3.2, 27]}, "conductivity_over_relaxation_time_by_axis_1e18_per_ohm_m_s": {"best conducting": {"300 K": [0.1, 1.0, 9.7, 80], "600 K": [0.091, 0.91, 8.9, 77], "900 K": [0.084, 0.84, 8.3, 73]}, "second": {"300 K": [0.015, 0.15, 1.5, 8.3], "600 K": [0.013, 0.13, 1.2, 7.4], "900 K": [0.01, 0.1, 0.99, 6.6]}, "third": {"300 K": [0.004, 0.04, 0.38, 1.9], "600 K": [0.0032, 0.032, 0.31, 1.7], "900 K": [0.0026, 0.025, 0.24, 1.5]}}, "fermi_level_below_the_valence_band_top_eV": {"300 K": [-0.1, -0.04, 0.04, 0.21], "600 K": [-0.25, -0.13, 0.0, 0.21], "900 K": [-0.43, -0.25, -0.06, 0.19]}, "conductivity_mass_in_electron_masses": {"300 K": [0.71, 0.71, 0.73, 0.94], "600 K": [0.79, 0.79, 0.81, 0.98], "900 K": [0.87, 0.87, 0.89, 1.0]}, "seebeck_mass_in_electron_masses": {"300 K": [1.5, 1.5, 1.5, 1.4], "600 K": [1.5, 1.5, 1.5, 1.3], "900 K": [1.4, 1.4, 1.4, 1.3]}, "highest_power_factor_over_relaxation_time_1e10_W_per_m_K2_s": {"300 K": 11, "600 K": 24, "900 K": 36}, "doping_at_that_power_factor_per_cm3": {"300 K": 1e+20, "600 K": 3e+20, "900 K": 4e+20}, "seebeck_coefficient_at_that_power_factor_microvolt_per_K": {"300 K": 138, "600 K": 159, "900 K": 167}, "gap_of_these_bands_eV": 3.21}, "ground_state": {"method": "r²SCAN", "program": "dft", "energy_above_hull_meV_per_atom": 5, "magnetic_order": "none"}, "notes_on_the_results": {"notes": ["The bands are r²SCAN's, corrected by a fit to HSE06's own levels at 42 k-points. Near the edges the fit misses a point that is left out of it by about 7 meV, on average.", "The bands have a gap of 3.21 eV, against a gap of 2.67 eV in r²SCAN with spin–orbit coupling.", "Within 0.3 eV of their top, the valence bands have maxima at Γ (one valley).", "The values without an axis are for grains of all orientations side by side. In so low a symmetry the axes are the conductivity's principal ones, which are found anew at each doping and temperature. It can conduct under 5% as well along the third as it does at best, so the coefficient there is of little use."]}, "run_times": {"this_property": ["r²SCAN+SOC single point with band energies, 8 runs (10 atoms, 54 k-points): from 10 s (bands at 12 k-points) to 25 s (bands at 127 k-points) on 16 vCPUs (AMD EPYC), summing to 2.2 min.", "Gaussian-process model of a hybrid's correction to the bands, 3 runs: 2 s each on 4 vCPUs, summing to 6 s.", "HSE06+SOC single point with band energies, 2 runs (10 atoms, 30 k-points, light settings): 71 s (bands at 12 k-points) and 86 s (bands at 18 k-points) on 16 vCPUs (AMD EPYC).", "BoltzTraP2, band interpolation and Boltzmann transport (10 atoms, 10 bands, 493 irreducible k-points): 8 s on 4 vCPUs (AMD EPYC).", "BoltzTraP2, band interpolation and search for valleys (10 atoms, 10 bands, 493 irreducible k-points): 4 s on 4 vCPUs (AMD EPYC).", "Together these used 79 vCPU-minutes."]}}